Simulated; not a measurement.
{"formula": "Ca3BiO3Cl3", "space_group": "Pnma", "property": "dielectric response", "method": {"name": "r²SCAN perturbation theory, at 0 K", "program": "dft", "known_error": "In our tests of r²SCAN on salts of Pb or Bi, without spin–orbit coupling, the static permittivity was typically 17% from the measured one and up to 68% (12 crystals), and no electronic permittivity under 10 was compared with a measurement."}, "notes": ["The indices and the reflectance, at normal incidence, hold well below the gap and above the vibrations, and the polarisability is by Clausius and Mossotti's relation. A single permittivity is a mean over directions, and the single index and the reflectance follow from the mean electronic permittivity. The principal indices are listed lowest first, and the birefringence is their spread.", "Tensors have x along a and y in the plane of a and b, and a Born tensor is that of the atom at its site's listed position, with a row for each direction of the field. An element's sites are numbered in the structure's order.", "The listed frequencies are harmonic, at Γ and transverse, with each degenerate set given once. Stability away from Γ wasn't calculated.", "The remaining notes are on the crystal's structure and ground state.", "With spin–orbit coupling a gap in r²SCAN is usually too narrow, so it needn't be nearer the real one than the gap without."], "caution": "The crystal's structure or ground state is in some doubt; see the notes after the results.", "structure": {"cell": {"a": 6.43, "b": 10.67, "c": 11.619}, "sites": [["Ca", "4c", 0.1445, 0.25, -0.0015], ["Ca", "8d", 0.1386, 0.0764, 0.6154], ["Bi", "4c", 0.111, 0.25, 0.3729], ["O", "4c", 0.2908, 0.25, 0.523], ["O", "8d", 0.0812, 0.6176, 0.5477], ["Cl", "4c", 0.345, 0.25, 0.7914], ["Cl", "8d", 0.0413, 0.5277, 0.8441]], "relaxed_in": "r²SCAN", "starting_structure": "a calculated one from the Materials Cloud three-dimensional crystals database, as copied in the data set Massive Atomic Diversity"}, "values": {"static_permittivity": 17.2, "electronic_permittivity": 3.42, "ionic_permittivity": 13.8, "refractive_index": 1.85, "principal_refractive_indices": [1.828, 1.851, 1.865], "birefringence": 0.036, "reflectance_below_the_gap": 0.089, "electronic_polarisability_Å3_per_formula_unit": 21.2, "static_permittivity_tensor": [[9.48, 0, 0], [0, 31.9, 0], [0, 0, 10.2]], "electronic_permittivity_tensor": [[3.43, 0, 0], [0, 3.48, 0], [0, 0, 3.34]], "born_charges_e": [{"site": "Ca1", "mean": 2.51, "tensor": [[3.21, 0, 0.04], [0, 2.09, 0], [-0.12, 0, 2.22]]}, {"site": "Ca2", "mean": 2.45, "tensor": [[2.12, 0.01, 0.18], [-0.1, 2.85, -0.14], [0.08, -0.23, 2.38]]}, {"site": "Bi", "mean": 2.92, "tensor": [[3.02, 0, -0.04], [0, 3.24, 0], [-0.05, 0, 2.49]]}, {"site": "O1", "mean": -2.14, "tensor": [[-2.35, 0, -0.61], [0, -1.79, 0], [-0.29, 0, -2.28]]}, {"site": "O2", "mean": -2.1, "tensor": [[-2.06, 0.46, 0.34], [0.55, -2.56, -0.42], [0.09, -0.11, -1.68]]}, {"site": "Cl1", "mean": -1.24, "tensor": [[-1.19, 0, -0.15], [0, -1.23, 0], [-0.11, 0, -1.29]]}, {"site": "Cl2", "mean": -1.38, "tensor": [[-1.41, -0.2, 0.05], [-0.19, -1.45, -0.02], [-0.03, -0.01, -1.27]]}], "infrared_active_frequencies_cm-1": [37, 46, 69, 79, 79, 80, 95, 110, 122, 125, 127, 137, 140, 141, 148, 157, 164, 166, 167, 179, 190, 194, 215, 231, 234, 242, 248, 254, 256, 256, 277, 306, 311, 348, 370, 407, 418, 428, 450, 518, 525, 548, 597, 614], "permittivity_that_each_adds": [7.91, 0.11, 0.16, 0.07, 0.17, 0.69, 0.04, 0.27, 0.26, 0.07, 0.42, 0.08, 0.01, 0.1, 0.0, 0.02, 0.07, 0.63, 0.13, 0.03, 0.0, 0.09, 0.34, 0.01, 0.03, 0.18, 0.13, 0.01, 0.03, 0.0, 0.04, 0.05, 0.41, 0.44, 0.05, 0.1, 0.05, 0.07, 0.16, 0.21, 0.06, 0.06, 0.03, 0.01], "other_optical_frequencies_cm-1": [26, 41, 53, 56, 60, 63, 67, 77, 79, 81, 82, 88, 94, 96, 100, 104, 110, 111, 124, 128, 130, 136, 136, 137, 147, 148, 152, 155, 158, 159, 166, 169, 170, 174, 179, 181, 189, 198, 202, 205, 211, 221, 223, 224, 226, 229, 233, 246, 256, 256, 276, 276, 278, 281, 320, 324, 340, 340, 348, 370, 383, 390, 400, 405, 416, 422, 515, 525, 526, 555, 569, 605, 611], "highest_polar_longitudinal_frequency_cm-1": 620}, "ground_state": {"method": "r²SCAN", "program": "dft", "energy_above_hull_meV_per_atom": 0, "magnetic_order": "none"}, "notes_on_the_results": {"notes": ["Of the 13.8 that the ions add to the mean permittivity, 7.91 comes from the vibration at 37 cm⁻¹ (kinetic energy 57% Cl and 35% Ca). The polar vibrations' mean frequency, weighted by what each adds and taken over inverse squares, is 47 cm⁻¹.", "The lowest optical vibration's kinetic energy is 48% Ca, 30% Bi and 12% O, and the highest one's 94% O.", "The structure's symmetry forbids piezoelectricity.", "The remaining notes are on the crystal's structure and ground state.", "The ground state's band edges weren't searched for again with spin–orbit coupling, so its gap with that may be too wide.", "Without spin–orbit coupling, a wide gap in r²SCAN of an oxide of Bi is typically within about 10% of the measured edge of absorption."]}, "run_times": {"this_property": ["r²SCAN DFPT Γ-point phonons, permittivity and Born charges with their ground state (40 atoms, 12 k-points, further k-points of its own for the field's response): 3.3 min on 16 vCPUs (Intel Xeon)."]}}